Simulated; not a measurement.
{"property": "capture of carriers at a defect's level", "host": "β-Si₃N₄", "formula": "Si3N4", "space_group": "P6_3/m", "defect": "an interstitial C", "symbol": "C_i", "level": "(-3/-4)", "series": ["Capture at the levels of C_i in β-Si₃N₄", "Capture at the (-3/-4) level of C_i in β-Si₃N₄, alone and with a neighbouring defect", "Capture at the (-3/-4) level of interstitials in β-Si₃N₄", "Capture at the (-3/-4) level of interstitial C, in several hosts"], "method": "Every value is calculated by DFT, and not measured, in our plane-wave PAW DFT code. Each is under its method's name: the screened hybrid HSE06; DD-r²SCAN, which is r²SCAN with a share of 1/ε∞ = 0.248 of unscreened exact exchange; the middle-range hybrid HISS; or plain r²SCAN, whose gap is too narrow. The cell has 168 sites, on r²SCAN's lattice, with one mean-value k-point and smooth cutoffs centred on 480 eV (HSE06 and HISS) and 510 eV (DD-r²SCAN and r²SCAN). Each charge's start came from a search of many sites, shapes and spins in r²SCAN and HSE06. HSE06 relaxed those starts. To find two states that a downhill path joins, one charge's structure is then given the other charge and relaxed. Each method relaxed both states at those spins, and followed each along the line through the minima, with closed shells kept unpolarised. Lower electronic states were searched for at both minima's structures, and not at the other points. The points take a looser SCF tolerance than the default, which moved a test's energy by under 0.2 meV. Where the carrier leaves its orbital on the defect, the difference of the two curves is extended as a straight line. Levels have Kumagai and Oba's correction (Phys. Rev. B 89, 195205), and count from that method's own band edges. The ions beyond the cell are added, as a second vibration that a point charge displaces, to the relaxation energies, Huang–Rhys factors, light, barriers and cross-sections. Cross-sections follow Alkauskas, Yan and Van de Walle (Phys. Rev. B 90, 075202), on each method's anharmonic curves. All take HSE06's electron–phonon coupling with the bands within 26 meV of the edge, uncorrected for the cell's charge, and a point charge's Sommerfeld factor at HSE06's harmonic mean mass. That analysis is by our own code. There is no spin–orbit coupling, dispersion term, vibrational entropy or narrowing of the gap by vibrations.", "lab_check": {"result": "This kind missed most of the marks that were set before it was compared with measurements. Only its levels passed. The figures are HSE06's, mostly for Si, Ge and GaN, and no gate oxide or silicon nitride was checked.", "levels": "Passed in HSE06 and DD-r²SCAN, and missed in the other two. 55 of 57 were found, and missed by 0.13 eV on average (10% of the gap), and by up to 0.67. DD-r²SCAN's missed by 0.13, HISS's by 0.18 and r²SCAN's by 0.28. Differences within a host missed by 0.14 eV, which is 90% of their mean size, though those over 0.2 eV had the right sign in 93% of pairs. The only three in oxides (Ga₂O₃ and ZnO) were all about 0.4 eV too shallow (34 to 71% of their depth). HSE06's gaps of GaN and AlN are 8% too narrow, and the other hybrids' 5 to 16% too wide. Oxides' gaps may be further off.", "relaxation_energies": "Missed. 20 were too large by 0.17 eV on average (53% of the measured mean), as an offset and not a factor, and the other hybrids' were larger still. In GaN about 0.07 eV of that comes from how the measured ones are defined. Changes within a host were good to 28%, and those over 0.1 eV had the right sign in 96% of pairs. Ten phonon energies were 37% too low, largely as they leave out the ions beyond the cell.", "light": "Missed. All 16 energies were too low, by 0.45 eV on average (17%; DD-r²SCAN's missed by 12% and HISS's by 11%) and by up to 1.3 in ZnO, though changes over 0.2 eV within a host all had the right sign. Ten widths in GaN were within 11% on average, but their order was unreliable.", "cross_sections": "Missed badly. 30 of 44 got a value. The 16 that release under three times their relaxation energy were off by a median factor of 10, and by up to 10⁵. The other 14 were off by a median factor of about 6,000, and by up to 10¹⁰ or more, nearly all too low, as were all 7 at attractive centres.", "barriers": "Missed. The cross-sections' own had a value for only 11, which missed by 0.02 eV on average, or as much as their size. Of the 16 classical barriers on the curves, 8 were under 0.1 eV, and the rest were 0.12 to 2.3 eV. So a high barrier or a small cross-section here doesn't show that the real capture is slow."}, "known_error": "A random sample, of 69 levels of 25 defects, was repeated in HSE06 in a cell about twice as large, at one k-point. In gaps over 2 eV the levels moved by 0.3% of the gap on average, the relaxation energies by 1.5% of their mean and the barriers by 5% of theirs. In narrower gaps those were 1.3%, 7% and 27%, the last mostly in a few cases. Cross-sections typically moved under twofold, but at worst by over 10⁵ (in Ge). By the later, fuller set of those repeats, about one in nine distances between the minima, and one in seven Huang–Rhys factors, moved by 10% or more. Searching 26 crossings in all coordinates changed their barriers by about 20% of their mean, and lowered 5 by over 0.1 eV. In a small cell, VASP's HSE06 repeated 172 sums of the two relaxation energies to 0.3% of their mean in the wider gaps, and to 0.5% in the narrower. In one more it ended in another electronic state, and was 55% higher. A barrier that rests on an extended curve is rough. Searching 47 defects again, with three times the random moves, found a state that was over 0.1 eV lower at 5 of their 154 stable charges (3%), all in oxides.", "definitions": "Q is the mass-weighted distance along the straight line from the higher charge's minimum (x = 0) to the lower's (x = 1). A charge's relaxation energy is its energy at the other's structure above its own minimum. Its phonon energy is from the cell's curvature along Q about that minimum, and its Huang–Rhys factor counts the phonons in its relaxation. A barrier on the curves is the least classical energy at which the two states meet, with the carrier at its band's edge. Tunnelling or a crossing off the line can make a real activation energy far lower, and a repulsive centre's field adds to it. Marcus's is (released − λ)²/4λ, for the mean relaxation energy λ, where the two are within twofold. A capture is inverted if it releases more than the final charge's relaxation energy. Light's energies are vertical ones, between the level and that band's edge. They're given where they lie in the gap and both charges keep the carrier on the defect, and don't show that it glows. A width is at half height, for a Gaussian. It takes one vibration along the line for all those in the cell, and so is narrower than they would give wherever soft and stiff ones both take part. A cross-section is for direct capture by many phonons alone, into one final structure, and is the coefficient over √(3kT/m), with the density-of-states mass. It leaves out capture through excited or hydrogen-like states, other vibrations, Auger capture and light, so a real one can be far larger. The carrier is taken to be in its band, though many oxides trap holes by themselves. A host's atom between the sites, with an empty site beside it, has sometimes just swung aside by about 1 Å, with its bonds whole. A small v is a vacancy.", "notes_with_values_in_HSE06_unless_they_name_another_method": ["Some of these results are doubtful; see the notes after them."], "band_gap_eV": {"HSE06": 5.77, "DD-r²SCAN": 6.95, "HISS": 6.62, "r²SCAN": 4.99}, "level_above_valence_band_eV": {"HSE06": 4.0, "DD-r²SCAN": 4.66, "HISS": 4.57, "r²SCAN": 3.48}, "distance_between_the_minima_u½Å": {"HSE06": 1.4, "DD-r²SCAN": 1.55, "HISS": 1.61, "r²SCAN": 1.41}, "longest_move_of_an_atom_Å": {"HSE06": 0.18, "DD-r²SCAN": 0.22, "HISS": 0.24, "r²SCAN": 0.18}, "part_of_each_relaxation_energy_from_ions_beyond_the_cell_eV": 0.21, "states": [{"charge": -3, "net_spin_μB": 1, "structure_in_HSE06": "One N lies between the sites, with 3 Si at 1.81 to 1.86 Å, 1 C at 2.14 Å and 2 N at 2.35 Å. One C lies 0.78 Å from a 3-fold site of N, with 4 Si at 1.78 to 2.16 Å and 1 N at 2.14 Å. Those two atoms are 2.14 Å apart.", "relaxation_energy_eV": {"HSE06": 1.26, "DD-r²SCAN": 1.37, "HISS": 1.43, "r²SCAN": 1.17}, "phonon_energy_meV": {"HSE06": 66, "DD-r²SCAN": 64, "HISS": 63, "r²SCAN": 64}, "Huang_Rhys_factor": {"HSE06": 17.0, "DD-r²SCAN": 20.0, "HISS": 21.0, "r²SCAN": 17.0}}, {"charge": -4, "net_spin_μB": 0, "structure_in_HSE06": "One N lies between the sites, with 3 Si at 1.77 to 1.79 Å. One C lies 0.90 Å from a 3-fold site of N, with 4 Si at 1.78 to 1.92 Å.", "relaxation_energy_eV": {"HSE06": 1.52, "DD-r²SCAN": 1.68, "HISS": 1.75, "r²SCAN": 1.47}, "phonon_energy_meV": {"HSE06": 81, "DD-r²SCAN": 80, "HISS": 79, "r²SCAN": 80}, "Huang_Rhys_factor": {"HSE06": 18.0, "DD-r²SCAN": 20.0, "HISS": 21.0, "r²SCAN": 17.0}}], "electron_capture": {"reaction": "C_i(-3) + e⁻ → C_i(-4)", "centre": "repulsive", "energy_released_eV": {"HSE06": 1.77, "DD-r²SCAN": 2.29, "HISS": 2.05, "r²SCAN": 1.51}, "barrier_on_the_curves_eV": {"HSE06": 0.01, "DD-r²SCAN": 0.05, "HISS": 0.01, "r²SCAN": 0.0}, "Marcus's_barrier_eV": {"HSE06": 0.03, "DD-r²SCAN": 0.1, "HISS": 0.03, "r²SCAN": 0.01}, "emitted_light_eV": {"HSE06": 0.25, "DD-r²SCAN": 0.61, "HISS": 0.3}, "absorbed_light_that_frees_the_carrier_eV": {"HSE06": 3.02, "DD-r²SCAN": 3.66, "HISS": 3.48, "r²SCAN": 2.68}, "doubts_on_the_cross_section": "A point charge overstates the repulsion of so heavy or weakly screened a carrier.", "direct_multiphonon_cross_section_at_300_K_cm²": {"HSE06": 3.6e-23, "DD-r²SCAN": 1.8e-23, "HISS": 4.2e-23, "r²SCAN": 4.2e-23}, "its_range_among_the_hybrids_in_decades": 0.4, "in_HSE06": {"coupling_eV_per_u½Å": 0.012, "coupling_taken_at": "C_i(-4)", "Sommerfeld_factor_at_300_K": 1.1e-07, "coefficient_at_300_K_cm³_per_s": 5e-16, "cross_section_cm²": {"150 K": "under 1e-24", "450 K": 3.3e-22}, "its_activation_energy_near_300_K_eV": 0.15}}, "hole_capture": {"reaction": "C_i(-4) + h⁺ → C_i(-3)", "centre": "attractive", "energy_released_eV": {"HSE06": 4.0, "DD-r²SCAN": 4.66, "HISS": 4.57, "r²SCAN": 3.48}, "barrier_rests_on_an_extended_curve_in": "HSE06 and r²SCAN", "barrier_on_the_curves_eV": {"DD-r²SCAN": "not found, as too few points count", "HISS": "not found, as too few points count"}, "Marcus's_barrier_eV": {"HSE06": 1.23, "DD-r²SCAN": 1.61, "HISS": 1.4, "r²SCAN": 0.88}, "emitted_light_eV": {"HSE06": 2.75, "DD-r²SCAN": 3.29, "HISS": 3.15, "r²SCAN": 2.31}, "its_width_at_0_K_eV": {"HSE06": 0.69, "DD-r²SCAN": 0.7, "HISS": 0.71, "r²SCAN": 0.65}, "absorbed_light_that_frees_the_carrier_eV": {"HSE06": 5.52, "DD-r²SCAN": 6.34, "HISS": 6.32, "r²SCAN": 4.95}, "doubts_on_the_cross_section": "In HSE06 the capture releases over three times its relaxation energy, where one vibration gives far too little, and other routes usually take over. An attractive centre often captures much faster through its hydrogen-like states.", "direct_multiphonon_cross_section_at_300_K_cm²": {"HSE06": 1.6e-22, "r²SCAN": 1.2e-20}, "in_HSE06": {"coupling_eV_per_u½Å": 0.073, "coupling_taken_at": "C_i(-3)", "Sommerfeld_factor_at_300_K": 82.0, "coefficient_at_300_K_cm³_per_s": 1.8e-15, "cross_section_cm²": {"150 K": 1.8e-22, "450 K": 3.6e-22}, "its_activation_energy_near_300_K_eV": 0.03}}, "agreement_between_methods": {"the_level_lies": {"in the gap's upper half": "HSE06, DD-r²SCAN, HISS and r²SCAN"}, "the_lower_barrier_on_the_curves_is": {"the electron's": "HSE06 and r²SCAN"}, "the_electron's_capture_is": {"inverted": "HSE06, DD-r²SCAN, HISS and r²SCAN"}, "the_hole's_capture_is": {"inverted": "HSE06, DD-r²SCAN, HISS and r²SCAN"}, "range_of_λ_among_the_hybrids_as_percent_of_its_mean": 13}, "atoms_in_HSE06": {"orbital_that_takes_the_carrier": "By Löwdin's projections at x = 0.5 and one k-point, which can make like atoms differ, it has 36% on C1 (mostly p), 24% on N1 (mostly p) and 7% on Si5 (mostly p), and 1% on the half of the atoms that is furthest from the defect.", "bonds_and_near_distances_that_change_most_Å_from_-3_to_-4": ["Si5–C1 2.160 → 1.873", "N1–C1 2.14 → 2.34", "N6–Si5 1.867 → 2.040", "N1–Si4 1.861 → 1.773", "Si3–N2 1.824 → 1.865", "Si2–N3 1.824 → 1.865", "N5–Si5 1.772 → 1.804"], "columns": "atom | place at x = 0, in Å from the defect's middle | move to x = 1, in Å | moments at x = 0 and 1, in μB | Bader charges likewise", "nearest_atoms": ["N1 | 1.00 0.39 0.00 | 0.07 0.06 0.00 | 0.23 0.00 | -2.11 -2.31", "C1 | -1.00 -0.39 0.00 | -0.11 -0.02 0.00 | 0.33 0.00 | -2.39 -2.86", "Si1 | -0.17 -1.96 0.00 | -0.02 0.03 0.00 | 0.03 0.00 | 3.10 3.08", "Si2 | -0.19 0.73 -1.32 | 0.01 -0.04 0.06 | 0.03 0.00 | 3.12 3.10", "Si3 | -0.19 0.73 1.32 | 0.01 -0.04 -0.06 | 0.03 0.00 | 3.12 3.10", "Si4 | 1.75 2.09 0.00 | 0.01 -0.02 0.00 | 0.04 0.00 | 3.17 3.17", "Si5 | -2.88 -1.45 -0.01 | 0.14 0.10 0.00 | 0.10 0.00 | 3.12 3.13", "N2 | 0.99 2.10 1.61 | -0.02 0.03 0.00 | 0.01 0.00 | -2.36 -2.35", "N3 | 0.99 2.10 -1.61 | -0.02 0.02 0.00 | 0.01 0.00 | -2.36 -2.35", "N4 | -3.21 -0.57 1.50 | -0.06 0.01 0.03 | 0.04 0.00 | -2.38 -2.39", "N5 | -3.21 -0.57 -1.51 | -0.06 0.01 -0.03 | 0.04 0.00 | -2.38 -2.39"]}, "curves_in_HSE06": {"columns": "x | Q in u½Å | the cell's energy in eV above its own minimum, of C_i(-3) | of C_i(-4). Brackets mark a point that the curve leaves out, as one charge's electrons are changing their state there or before it, and a dash one that wasn't obtained.", "points": ["-1.58 | -2.21 | 2.532 | (5.942)", "-1.16 | -1.62 | 1.401 | (4.942)", "-0.76 | -1.07 | 0.603 | 3.644", "-0.37 | -0.52 | 0.140 | 2.337", "0.00 | 0.00 | 0.000 | 1.312", "0.25 | 0.35 | 0.064 | 0.765", "0.50 | 0.70 | 0.258 | 0.353", "0.75 | 1.05 | 0.585 | 0.092", "1.00 | 1.40 | 1.049 | 0.000", "1.31 | 1.84 | (1.699) | 0.159", "1.60 | 2.24 | – | 0.625", "1.87 | 2.62 | – | 1.430", "2.14 | 3.00 | – | 2.639"]}, "host_crystal": {"primitive_cell_Å": ["0.0000 0.0000 -2.9061", "3.8027 -6.5865 0.0000", "-7.6055 0.0000 0.0000"], "supercell_matrix": [[0, 2, 1], [0, 1, -1], [-4, -1, 0]], "nearest_image_Å": 13.2, "means_over_directions_in_r²SCAN": {"optical_permittivity": 4.02, "static_permittivity": 7.75, "mean_longitudinal_optical_phonon_meV": 130}, "masses_of_one_band_and_valley_in_HSE06": {"electron": {"density_of_states": 0.71, "harmonic_mean": 0.47}, "hole": {"density_of_states": 1.0, "harmonic_mean": 0.96}}}, "notes_on_the_results": {"notes_with_values_in_HSE06_unless_they_name_another_method": ["This C_i(-3) lies 0.05 eV above the lowest that was found at that charge. The level between the two charges' lowest states is at 4.05 eV from the valence band's edge.", "C_i(-3) is never the lowest charge (a negative U), by at least 1.09 eV: -2 and -4 are equal at 5.15 eV from the valence band's edge.", "The search for starts, in HSE06 or r²SCAN, met a state well under its own lowest C_i(-3), at this charge or another, in which the host had rearranged further or another defect had formed. That state wasn't taken as a start.", "The search for starts, in HSE06 or r²SCAN, met a state well under its own lowest C_i(-4), at this charge or another, in which the host had rearranged further or another defect had formed. That state wasn't taken as a start.", "In HSE06, DD-r²SCAN, HISS and r²SCAN the charge correction of C_i(-4) is large or fits poorly, so the level is less sure."]}, "run_times": ["HSE06 relaxation and search for lower electronic states in our DFT code, 3 runs (169 atoms): 17 to 24 s each on one H200.", "HSE06 in our DFT code: both charges' relaxations, the points of both curves, and the searches for lower electronic states (169 atoms): 134 s on one H200.", "HSE06 relaxation of the perfect supercell, and band edges in the primitive cell, in our DFT code (168 atoms): 27 s on one H200.", "HSE06 electron–phonon couplings with the band edges in our DFT code (169 atoms): 88 s on one H200.", "DD-r²SCAN in our DFT code: both charges' relaxations, the points of both curves, and the searches for lower electronic states (169 atoms): 147 s on one H200.", "DD-r²SCAN relaxation of the perfect supercell, and band edges in the primitive cell, in our DFT code (168 atoms): 17 s on one H200.", "HISS in our DFT code: both charges' relaxations, the points of both curves, and the searches for lower electronic states (169 atoms): 178 s on one H100.", "HISS relaxation of the perfect supercell, and band edges in the primitive cell, in our DFT code (168 atoms): 37 s on one H200.", "r²SCAN in our DFT code: both charges' relaxations, the points of both curves, and the searches for lower electronic states (169 atoms): 398 s on 32 vCPUs (AMD EPYC).", "r²SCAN relaxation of the perfect supercell, and band edges in the primitive cell, in our DFT code (168 atoms): 12 s on 32 vCPUs (AMD EPYC)."]}